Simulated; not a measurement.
{"formula": "Y2MgPd5Zn2", "space_group": "P4/mbm", "property": "Bader charges", "method": {"name": "r²SCAN, with Bader's analysis of the density", "program": "our DFT code", "known_error": "In our tests on over 100 crystals, our DFT code's and VASP's mean charges of an element differed by 0.01 e in the median, and by about 0.3 e at most, in perchlorates, where our DFT code's match a calculation with all the electrons."}, "notes": ["Sites are numbered by element in the order of the structure's list, and are given only where an element's atoms differ by 0.05 e or more.", "A Bader charge is not an oxidation state: in a salt it's usually smaller, and in an alloy it also counts how the atoms share the space.", "Our own script averages the atoms' charges, and gives any maximum of the density on a bond between two like atoms of a non-metal or metalloid to those atoms.", "Electrons between the atoms, as in an electride, count as an atom's unless the density has a maximum there."], "structure": {"cell": {"a": 9.671, "c": 3.756}, "sites": [["Y", "4g", 0.1764, 0.6764, 0], ["Mg", "2a", 0, 0, 0], ["Pd", "2c", 0, 0.5, 0.5], ["Pd", "8j", 0.0684, 0.2069, 0.5], ["Zn", "4g", 0.3791, 0.8791, 0]], "relaxed_in": "r²SCAN", "starting_structure": "a calculated one from the Alexandria database"}, "values": {"mean_charges_e": {"Y": 1.75, "Mg": 1.56, "Pd": -1.03, "Zn": 0.05}, "charges_of_unlike_sites_e": {"Pd1": -0.81, "Pd2": -1.09}, "mean_basin_volumes_Å3": {"Y": 15.1, "Mg": 6.2, "Pd": 22.7, "Zn": 12.8}}, "ground_state": {"method": "r²SCAN", "program": "our DFT code", "energy_above_hull_meV_per_atom": 75, "magnetic_order": "none"}, "run_times": {"this_property": ["Our DFT code, r²SCAN single point with Bader charges (20 atoms, 252 k-points): 49 s on 16 vCPUs (Intel Xeon)."]}}